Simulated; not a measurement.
{"material": "amorphous Sn₆₂In₂₁Ga₁₇ oxide", "nominal_atomic_percent": {"Ga": 6.05, "In": 7.47, "O": 64.41, "Sn": 22.06}, "how_its_cells_were_made": "The learned potential PET-MAD-S 1.6 cooled 6 melts of about 102 atoms (starting temperature 3200 to 3600 K) at 70 to 78 K/ps, with its pressure corrected to DFT's, to 45% of their starting temperature, and then to 300 K in a few ps. VASP, in r²SCAN+rVV10 without spin, then relaxed each glass's atoms and volume at 0 K. Springs kept the hot anions from pairing. So fast a quench leaves more disorder than a real glass has, and the composition may really crystallise or unmix.", "cell": "Number 1 of 5. One cell's values scatter about the glass's.", "atoms_in_the_cell": {"Ga": 6, "In": 8, "O": 65, "Sn": 22}, "structure": {"method": "A learned potential's quench, last relaxed in r²SCAN+rVV10 by our DFT code.", "cubic_cell_side_angstrom": 10.834, "positions_angstrom": {"Ga": [[2.4, 0.46, 4.91], [3.48, 2.95, 7.41], [0.93, 2.83, 6.42], [5.48, 9.25, 4.56], [6.34, 5.36, 0.41], [8.3, 7.28, 5.66]], "In": [[6.18, 3.81, 3.26], [4.79, 8.31, 0.01], [4.16, 6.43, 2.69], [6.18, 9.07, 7.75], [9.91, 0.48, 5.08], [8.18, 8.66, 10.79], [1.54, 6.84, 0.26], [0.32, 6.28, 6.36]], "O": [[9.59, 9.73, 9.64], [10.61, 4.1, 2.65], [0.84, 6.58, 4.32], [7.29, 1.38, 9.57], [1.28, 2.92, 0.41], [3.99, 1.99, 0.86], [10.54, 6.98, 1.62], [10.32, 0.09, 7.08], [4.6, 7.66, 7.28], [0.82, 1.14, 4.13], [5.04, 2.07, 4.05], [7.71, 5.15, 1.88], [7.12, 4.53, 7.74], [3.37, 5.27, 4.32], [3.93, 4.87, 7.18], [9.37, 1.5, 2.19], [8.98, 6.7, 3.92], [5.89, 7.09, 1.45], [0.14, 5.36, 10.43], [5.62, 10.4, 5.98], [6.61, 2.06, 2.02], [8.26, 6.39, 10.43], [2.07, 0.74, 9.34], [3.09, 7.73, 9.5], [8.08, 9.88, 7.55], [9.67, 9.79, 3.64], [1.35, 9.01, 3.44], [10.0, 8.18, 5.83], [7.54, 7.35, 7.39], [2.84, 5.06, 10.2], [10.24, 7.01, 8.27], [9.37, 3.44, 0.2], [4.22, 7.92, 4.36], [7.88, 0.58, 4.54], [8.18, 8.49, 1.99], [6.72, 3.68, 10.49], [5.99, 10.17, 2.97], [4.34, 10.14, 8.62], [2.25, 5.53, 1.88], [1.17, 8.92, 0.35], [10.25, 1.43, 9.61], [7.3, 3.26, 4.94], [5.27, 2.42, 6.93], [1.01, 9.27, 8.49], [4.29, 2.59, 9.15], [1.11, 0.41, 1.25], [10.06, 2.48, 5.89], [2.55, 1.97, 6.09], [1.56, 3.3, 8.11], [7.04, 8.23, 4.62], [4.86, 4.59, 1.61], [3.3, 7.92, 1.46], [3.32, 0.03, 3.29], [7.87, 10.79, 0.77], [1.08, 4.45, 5.62], [6.43, 8.96, 9.82], [2.26, 3.05, 2.84], [5.5, 6.26, 9.83], [2.19, 7.07, 6.94], [5.96, 5.77, 3.94], [9.1, 5.59, 6.26], [2.57, 9.87, 6.0], [7.75, 1.91, 7.15], [9.62, 4.07, 8.28], [4.14, 10.32, 0.73]], "Sn": [[3.86, 6.02, 8.8], [8.02, 2.02, 0.6], [0.19, 3.45, 9.64], [2.3, 9.67, 1.91], [0.61, 10.56, 10.15], [8.53, 5.9, 8.48], [6.3, 2.94, 8.66], [3.86, 0.78, 10.0], [6.34, 1.47, 5.51], [0.48, 2.09, 2.25], [10.02, 8.95, 7.68], [9.64, 5.23, 1.15], [3.03, 3.81, 0.99], [8.06, 10.49, 2.72], [2.83, 9.01, 7.74], [8.81, 0.7, 8.38], [1.45, 4.8, 3.65], [3.75, 6.53, 5.76], [10.53, 7.96, 3.42], [4.87, 0.94, 2.36], [8.57, 3.68, 6.41], [7.26, 6.96, 2.95]]}}, "density": {"method": "The volume that VASP's r²SCAN+rVV10 gave after the learned potential's quench.", "known_error": "It was 4% from the measured density (root mean square) in 45 oxide glasses and dense films.", "g_per_cm3": 6.51}, "thermal_conductivity": {"method": "Calculated by the harmonic theory of Allen and Feldman, in r²SCAN+rVV10 without spin, by our plane-wave PAW DFT code. That relaxed the cell's atoms again at its volume, to 0.003 eV/Å, and found its force constants by perturbation theory, at 500 eV and Γ. They were interpolated to 4×4×4 wavevectors, with the long-ranged forces of the Born charges. A mode's diffusivity sums its couplings to the others by the heat flux, and we gave that sum's delta function a Gaussian's standard deviation of 1.1 meV, which is four spacings of the lower half of the modes. The modes have Bose–Einstein statistics, and the structure is frozen at every temperature. Anharmonicity, the long free paths of sound waves, any electrons' heat and a film's interfaces are left out.", "known_error": "It usually reads low, and it failed its check on films. For about 55 bulk oxide glasses at room temperature, it gave a median 0.8 of the measured value, and 0.65 to 1.1 for eight in ten. About a quarter of those were measured as diffusivities, which we multiplied by our own heat capacities. For 19 oxide and nitride films the median was 0.8 too, but that range was 0.5 to 1.6, and it predicted the changes between one laboratory's films no better than assuming none. In–Zn and In–Ga–Zn oxides read 0.45 to 0.75, and no oxide of Hf or Zr could be checked. Other temperatures are nearly unchecked, and the cold values can be much lower still, as Si₃N₄'s was at 100 K.", "at_300_k_w_per_m_k": 0.841, "along_x_y_and_z_at_300_k_w_per_m_k": [0.813, 0.887, 0.823], "by_temperature_w_per_m_k": {"100 K": 0.452, "150 K": 0.607, "200 K": 0.714, "250 K": 0.789, "300 K": 0.841, "400 K": 0.905, "500 K": 0.94, "600 K": 0.961}}, "dielectric_response": {"method": "Perturbation theory in r²SCAN+rVV10 by our DFT code, on a shifted 2×2×2 mesh, with the ions' part from the harmonic modes at Γ. One soft mode can dominate that part in a cell.", "known_error": "These weren't themselves checked against measurements. In 356 oxide cells both constants were a median 2% above those of a method in VASP, whose static constant erred by about 25% against measured oxides. That one was 1.6 to 1.8 times too high for five of nine films with much La or Zr, and only 0.4 to 0.6 of the four highest measured constants, those of Nb₂O₅, SrTa₂O₆, LaLuO₃ and a bismuth borate.", "electronic_dielectric_constant": 4.25, "static_dielectric_constant": 13.9, "mean_born_charges_e": {"Ga": 3.13, "In": 3.38, "O": -2.08, "Sn": 4.06}}, "notes_on_the_results": {"remarks": ["One melt gave no relaxation. The relaxation stalled."]}, "run_times": ["r²SCAN+rVV10 relaxation, perturbation theory with a field and Allen–Feldman sums in our DFT code (101 atoms): 731 s on 16 vCPUs (AMD EPYC)."]}